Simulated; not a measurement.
{"what": "The passage of one K atom through graphene with a divacancy.", "series": ["Metals through graphene with a divacancy (the metal changes)", "K through openings in graphene (the opening changes)", "K through sheets with a divacancy (the sheet changes)"], "method": "Plane-wave PAW DFT in our DFT code, with a smooth cutoff about 390 eV, Gaussian smearing of 0.05 eV, a dipole correction and a search for lower electronic states at each minimum and top. Structures, and every value that names no other method, are from r²SCAN+rVV10 on a shifted 2×2 k-mesh, at its own lattice constant. The values of HSE06+rVV10, rev-vdW-DF2, RPBE are single points at those structures, and not their own minima or saddles. HSE06's rVV10 has our DFT code's own fitted damping. RPBE has no dispersion. Each value under energies includes the change that r²SCAN+rVV10 gave on a shifted 4×4 k-mesh. The periodic cell is neutral, with one guest, and the sheet free-standing, with no substrate, metal film or field. Energies are static, with no zero-point or thermal terms, and with collinear spin and no spin–orbit coupling.", "search": "The learned potential PET-MAD-S 1.6 proposed the structures: it dropped the atom on up to ten spots of each face (or of one, where they're alike) and put it at 16 random places in the sheet, all within 2.5 Å of the defect's middle, and relaxed 12 ways through, of which 1 had its minima relaxed in DFT. The minima and tops given here were then relaxed in r²SCAN+rVV10, with every atom free and the cell fixed, the tops by a climbing elastic band. The atom was also dropped into the widest channel in r²SCAN+rVV10 itself. The path is the lowest over all those hops, which may be joined through copies by symmetry. Hops that looked far lower than the highest weren't climbed. No path was tried on which the atom stays behind in place of one of the sheet's, so a lower route may exist.", "lab_check": "The barriers are unchecked, as we found no measured one for a metal's passage through a known opening. Against related measurements, mostly on supported sheets or bulk crystals, r²SCAN+rVV10 missed two of our marks. Taking a top under the free atom's energy plus 0.3 eV as passable, it gave 4 of 5 reported outcomes (3 of them inferred with DFT's help), but not the only one that was blocked, Au at bilayer silica. For K on graphene it gave a binding 46% (0.46 eV) stronger, and a height just over 7% lower, than those on graphite, against marks of 25% and 7%. It met our marks on 6 bond lengths in graphene's holes (1.2% off on average; 4 are EXAFS fits of N-doped carbon powders) and on adatoms' sites and magnetism (5 of 6 right, but not Co's site).", "known_errors": "The search can miss a lower path or minimum. A second one, with other random starts and twice the effort, moved 5 of 58 random cases' barriers by over 0.1 eV: one down by 0.4 eV (53%), and four up by 8 to 14%. Another learned potential led DFT to a barrier over 0.1 eV lower in 2 of 27 (by 4 to 5%), and to such a deeper minimum in 1 of 28 (by 7% of its binding). Cells about twice as large moved 10 barriers by 0.05 eV on average (1.5% of their mean, but 45% of the smallest), and their binding energies by up to 7%, though the cases that depend most on the k-mesh weren't among them. In 4 cases VASP, on the same structures, differed by up to 0.02 eV in the barrier (at most 8%) and up to 0.13 eV in the binding energy (29% of that one).", "definitions": "A minimum counts if the guest has pulled none of the sheet's atoms from its place and lies within 3.3 Å of the defect's axis, or else only where no other was found. A landing is the lowest such one that an atom dropped from that side relaxed into, which can lie within the sheet, or at which the proposed paths stopped at over 0.5 Å from the middle on that side, if the way from there has the same top. A barrier is the path's top over that landing, so it leaves out the energy to get away again afterwards. The binding energy is the free atom's and the empty sheet's, less that of the deepest minimum that counts, which needn't lie on the path. A height is over the sheet's middle plane, as that lies about the atom. The solid metal is bcc K.", "empty_sheet": {"cell": "C70", "unstrained_lattice_constant_A": 2.455, "faces_are_alike": true, "widest_straight_channel_radius_to_the_nuclei_A": 1.77, "buckling_A": 0.01, "cell_moment_muB": {"r²SCAN+rVV10": 0.0, "HSE06+rVV10": 0.0, "rev-vdW-DF2": 0.0, "RPBE": 0.0}, "work_function_of_the_upper_face_eV": 4.47, "about": "This is the lowest form that was found from starts near the plain cut. One whose atoms have hopped to other sites could be lower.", "largest_move_as_the_opening_relaxed_A": 0.34}, "free_atom_moment_muB": {"r²SCAN+rVV10": 1.0, "HSE06+rVV10": 1.0, "rev-vdW-DF2": 1.0, "RPBE": 1.0}, "energies": {"barrier_from_above_eV": {"r²SCAN+rVV10": 6.88, "HSE06+rVV10": 7.23, "rev-vdW-DF2": 7.14, "RPBE": 7.44}, "binding_energy_eV": {"r²SCAN+rVV10": 2.42, "HSE06+rVV10": 2.35, "rev-vdW-DF2": 2.17, "RPBE": 1.81}, "top_over_the_free_atom_eV": {"r²SCAN+rVV10": 4.46, "HSE06+rVV10": 4.89, "rev-vdW-DF2": 4.97, "RPBE": 5.64}, "deepest_minimum_over_the_solid_metal_eV": {"r²SCAN+rVV10": -1.5}, "top_over_the_solid_metal_eV": {"r²SCAN+rVV10": 5.38}, "deepest_minimum_over_an_adatom_on_the_perfect_sheet_eV": {"r²SCAN+rVV10": -0.97, "HSE06+rVV10": -1.01, "rev-vdW-DF2": -0.92, "RPBE": -0.92}, "top_over_an_adatom_on_the_perfect_sheet_eV": {"r²SCAN+rVV10": 5.92, "HSE06+rVV10": 6.22, "rev-vdW-DF2": 6.21, "RPBE": 6.52}}, "agreement": {"barrier_from_above": "The 4 functionals span 0.56 eV (8% of r²SCAN+rVV10's value), and agree on the sign.", "binding_energy": "The 4 functionals span 0.61 eV (25% of r²SCAN+rVV10's value), and agree on the sign.", "top_over_the_free_atom": "The 4 functionals span 1.18 eV (26% of r²SCAN+rVV10's value), and agree on the sign."}, "rates": {"about": "log₁₀ of the passages a second of an atom at the upper landing, by Arrhenius's law with an assumed, and not calculated, attempt frequency of 10¹³ per second. It leaves out getting away on the far side, and the atom's leaving by easier ways.", "at_100_C": {"r²SCAN+rVV10": -79.9, "HSE06+rVV10": -84.6, "rev-vdW-DF2": -83.4, "RPBE": -87.5, "spread_in_decades": 7.6}, "at_400_C": {"r²SCAN+rVV10": -38.5, "HSE06+rVV10": -41.1, "rev-vdW-DF2": -40.5, "RPBE": -42.7, "spread_in_decades": 4.2}}, "landing_from_above": {"height_A": 2.34, "nearest_neighbours_A": {"C": [2.92, 2.92, 2.93, 2.93]}, "guest_hirshfeld_moment_muB": 0.0, "guest_bader_charge_e": 0.89, "largest_move_of_a_sheet_atom_A": 0.05, "cell_moment_muB": {"r²SCAN+rVV10": 0.0, "HSE06+rVV10": 0.0, "rev-vdW-DF2": 0.0, "RPBE": 0.0}, "work_function_of_the_upper_face_eV": 3.34}, "top_of_the_path": {"height_A": -0.01, "nearest_neighbours_A": {"C": [2.24, 2.24, 2.26, 2.26, 2.74, 2.74, 2.74, 2.75]}, "guest_hirshfeld_moment_muB": 0.08, "guest_bader_charge_e": 0.73, "sheet_bonds_opened": ["C–C from 1.81 to 3.26 Å", "C–C from 1.81 to 3.25 Å"], "largest_move_of_a_sheet_atom_A": 1.0, "cell_moment_muB": {"r²SCAN+rVV10": 1.0, "HSE06+rVV10": 1.0, "rev-vdW-DF2": 1.0, "RPBE": 1.0}, "work_function_of_the_upper_face_eV": 4.3, "energy_of_bending_the_sheet_alone_eV": 4.85}, "path": {"about": "From above to below, in r²SCAN+rVV10, without the finer mesh. Energies count from the landing from above, and the images' include the smearing's entropy.", "steps": [{"minimum_eV": 0.0, "height_A": 2.34, "nearest_neighbours_A": {"C": [2.92, 2.92, 2.93, 2.93]}}, {"hop": "climbed", "top_eV": 6.93, "images_height_A": [2.34, 2.28, 2.05, 1.27, -0.01, -1.32, -2.07, -2.3, -2.34], "images_eV": [0.0, 0.58, 2.1, 4.69, 6.93, 4.55, 2.03, 0.55, 0.0], "images_cell_moment_muB": [0.0, 0.0, 1.0, 1.0, 1.0, 1.0, 1.0, 0.0, 0.0]}, {"minimum_eV": 0.0, "height_A": -2.34, "nearest_neighbours_A": {"C": [2.92, 2.92, 2.93, 2.93]}}], "crosses_this_far_from_the_axis_A": 0.0}, "structures": {"about": "Cartesian positions in Å, from r²SCAN+rVV10, of the guest and of 24 of the sheet's atoms about its way.", "cell": [[14.728, 0.0, 0.0], [-7.364, 12.755, 0.0], [0.0, 0.0, 14.0]], "empty": ["C -1.94 2.46 0.00", "C -0.87 1.54 0.00", "C -1.89 3.87 0.00", "C 1.89 -3.87 0.01", "C 0.87 -1.54 0.00", "C 1.94 -2.46 0.00", "C 1.77 0.02 0.00", "C 3.10 -0.45 0.00", "C 0.43 2.20 0.00", "C 1.69 1.48 0.00", "C -0.64 4.52 0.00", "C 0.53 3.72 0.00", "C 3.20 -1.84 0.01", "C 4.29 0.30 0.00", "C 2.95 2.32 0.00", "C -4.29 -0.30 0.00", "C -4.23 -1.71 0.00", "C -2.95 -2.32 0.00", "C -3.10 0.45 0.00", "C -1.77 -0.02 0.00", "C -3.20 1.84 0.00", "C -0.53 -3.72 0.00", "C -1.69 -1.48 0.00", "C -0.43 -2.20 0.00"], "landing_from_above": ["K -0.01 0.01 2.34", "C -1.95 2.45 -0.01", "C -0.90 1.51 -0.01", "C -1.89 3.86 -0.01", "C 1.89 -3.86 0.01", "C 0.90 -1.51 0.01", "C 1.95 -2.45 0.01", "C 1.75 -0.02 0.01", "C 3.10 -0.46 0.01", "C 0.43 2.19 0.00", "C 1.68 1.47 0.01", "C -0.64 4.52 -0.01", "C 0.53 3.71 0.01", "C 3.21 -1.85 0.01", "C 4.29 0.29 0.01", "C 2.95 2.31 0.02", "C -4.29 -0.29 -0.01", "C -4.23 -1.71 -0.01", "C -2.95 -2.31 0.01", "C -3.10 0.46 -0.01", "C -1.75 0.02 -0.01", "C -3.21 1.85 -0.02", "C -0.53 -3.71 0.02", "C -1.68 -1.47 0.00", "C -0.43 -2.19 0.01"], "top_of_the_path": ["K 0.00 0.00 -0.01", "C -1.84 2.50 0.30", "C -0.64 2.02 0.77", "C -1.84 3.93 0.24", "C 1.84 -3.93 -0.24", "C 0.64 -2.02 -0.78", "C 1.84 -2.50 -0.31", "C 2.02 0.42 0.86", "C 3.08 -0.33 0.37", "C 0.64 2.55 0.77", "C 1.91 1.80 0.78", "C -0.61 4.63 0.33", "C 0.63 3.95 0.50", "C 3.04 -1.75 0.03", "C 4.32 0.37 0.26", "C 3.11 2.52 0.48", "C -4.32 -0.37 -0.26", "C -4.32 -1.79 -0.32", "C -3.11 -2.52 -0.48", "C -3.08 0.33 -0.38", "C -2.02 -0.42 -0.89", "C -3.04 1.75 -0.04", "C -0.64 -3.95 -0.49", "C -1.91 -1.80 -0.78", "C -0.64 -2.55 -0.77"]}, "run_times": ["relaxation with r²SCAN+rVV10 in our DFT code (2 atoms): 4 s on 8 vCPUs (AMD EPYC).", "starting structures, relaxed by the learned potential PET-MAD-S 1.6 (70 atoms): 71 s on 4 vCPUs (AMD EPYC).", "r²SCAN+rVV10 relaxations in our DFT code, with searches for lower electronic states, 20 runs (70 to 71 atoms): 85 to 352 s each on 16 vCPUs (AMD EPYC).", "a search for resting places and paths, by the learned potential PET-MAD-S 1.6 (71 atoms): 529 s on 8 vCPUs (AMD EPYC).", "r²SCAN+rVV10 climbing elastic band in our DFT code, with a search for lower electronic states at its top, 2 runs (71 atoms): 476 to 1,467 s each on 16 vCPUs (AMD EPYC).", "single points in our DFT code, with searches for lower electronic states, by r²SCAN+rVV10, rev-vdW-DF2, RPBE, 4 runs (1 to 71 atoms): 30 to 764 s each on 16 vCPUs (AMD EPYC).", "HSE06+rVV10 single point in our DFT code, started from r²SCAN+rVV10's, with searches for lower electronic states, 4 runs (1 to 71 atoms): 16 to 37 s each on one H200.", "single points in our DFT code, with searches for lower electronic states, by r²SCAN+rVV10 (70 atoms): 188 s on 16 vCPUs (AMD EPYC).", "r²SCAN+rVV10 relaxation of the solid metal in our DFT code (1 atoms): 9 s on 8 vCPUs (AMD EPYC)."]}